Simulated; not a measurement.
{"formula": "Bi2S6O21", "space_group": "P-1", "property": "band gap under pressure", "method": {"name": "r²SCAN+rVV10, from cells of slightly less and more volume with the shape and atoms relaxed, at 0 K", "program": "dft", "known_error": "In our tests of r²SCAN on nine mostly stiff crystals without moments, the gap's dE/d ln V was on average 1.0 eV from the measured one and its dE/dP 7 meV per GPa, though a soft crystal's error per GPa can be many times that."}, "notes": ["The slopes leave out spin–orbit coupling, which can change them.", "The remaining notes are on the crystal's structure and ground state.", "A crystal with this formula and space group has been made, but this one began from another, predicted structure, and needn't have the same arrangement of atoms.", "Without spin–orbit coupling, a wide gap in r²SCAN+rVV10 of an oxide of Bi is typically within about 10% of the measured edge of absorption.", "With spin–orbit coupling a gap in r²SCAN+rVV10 is usually too narrow, so it needn't be nearer the real one than the gap without."], "caution": "The crystal's structure or ground state is in some doubt; see the notes after the results.", "structure": {"cell": {"a": 6.54, "b": 10.185, "c": 11.474, "alpha": 91.13, "beta": 97.35, "gamma": 94.39}, "sites": [["Bi", "2i", 0.0906, 0.0944, 0.2668], ["Bi", "2i", 0.3416, 0.4136, 0.7239], ["S", "2i", 0.0838, 0.8098, 0.4493], ["S", "2i", 0.1296, 0.446, 0.2349], ["S", "2i", 0.1658, 0.1698, 0.9296], ["S", "2i", 0.2218, 0.6736, 0.9089], ["S", "2i", 0.4247, 0.0672, 0.7746], ["S", "2i", 0.4673, 0.702, 0.5419], ["O", "2i", 0.0169, 0.5118, 0.6894], ["O", "2i", -0.0118, 0.0975, 0.8615], ["O", "2i", 0.0052, 0.4216, 0.1068], ["O", "2i", 0.029, 0.7978, 0.5672], ["O", "2i", 0.0706, 0.2474, 0.6423], ["O", "2i", 0.166, 0.9414, 0.4234], ["O", "2i", 0.1878, 0.7776, 0.8245], ["O", "2i", 0.1698, 0.165, 0.0545], ["O", "2i", 0.2127, 0.3225, 0.2698], ["O", "2i", 0.2107, 0.302, 0.8885], ["O", "2i", 0.2477, 0.7121, 0.0296], ["O", "2i", 0.2681, 0.7153, 0.4406], ["O", "2i", 0.2396, 0.0076, 0.7032], ["O", "2i", 0.2905, 0.5474, 0.2191], ["O", "2i", 0.3686, 0.5831, 0.8756], ["O", "2i", 0.381, 0.6272, 0.6325], ["O", "2i", 0.4115, 0.0191, 0.2044], ["O", "2i", 0.364, 0.0869, 0.9072], ["O", "2i", 0.4058, 0.3741, 0.5253], ["O", "2i", 0.4472, 0.1668, 0.4233], ["O", "2i", 0.5107, 0.803, 0.2637]], "relaxed_in": "r²SCAN+rVV10", "starting_structure": "a calculated one from the Alexandria database"}, "values": {"gap_slope_with_pressure_meV_per_GPa": 73.6, "gap_slope_with_log_volume_eV": -2.54, "least_direct_gap_slope_with_log_volume_eV": -2.62, "hydrostatic_bulk_modulus_GPa": 34.5}, "ground_state": {"method": "r²SCAN+rVV10", "program": "dft", "energy_above_hull_meV_per_atom": 0, "band_gap_eV": 4.98, "band_gap_with_spin_orbit_eV": 3.86, "magnetic_order": "none"}, "notes_on_the_results": {"notes": ["With 2% less and more volume (steps of 0.02 in ln V), and the shape and atoms relaxed, the pressure changes by +0.72 and −0.67 GPa, which is a bulk modulus of 34.5 GPa. Each 1% of volume changes a by 0.38%, b by 0.20% and c by 0.38%, and the angles too.", "The r²SCAN+rVV10 gap changes by +49 meV when squeezed and by −53 meV when stretched, so dE/d ln V is −2.54 eV and dE/dP is 73.6 meV per GPa.", "The least direct gap changes by +51 meV when squeezed and by −54 meV when stretched, so its dE/d ln V is −2.62 eV and its dE/dP is 75.8 meV per GPa.", "The remaining notes are on the crystal's structure and ground state.", "The crystal's relaxation moved far from the starting structure.", "The crystal's strongest bonds, judged by their lengths, formed layers before its relaxation, and now form a three-dimensional network.", "The ground state's band edges weren't searched for again with spin–orbit coupling, so its gap with that may be too wide."]}, "run_times": {"this_property": ["r²SCAN+rVV10 relaxation in a fixed cell, 11 runs (58 atoms, 60 k-points): from 72 s (2 steps) to 5.6 min (8 steps) on 16 vCPUs (Intel Xeon), summing to 36 min.", "r²SCAN+rVV10 single point with band energies, 3 runs (58 atoms, 16 k-points, bands at 37 k-points): 18 to 44 s each on 16 vCPUs (Intel Xeon), summing to 99 s.", "Together these used 9.9 vCPU-hours."]}}